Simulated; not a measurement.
{"formula": "CoSeS", "space_group": "P2_13", "property": "relaxed structure and formation energy", "method": {"name": "r²SCAN", "program": "dft", "known_error": "On magnetic metals in our tests, it missed measured formation enthalpies by 0.08 eV per atom and volumes by 2% on average. Its competing phases and elements may have used any of our builds. Put on one zero, their energies agreed within 0.13 meV per atom in nine of ten, but about one magnetic run in fifty ended in another state."}, "notes": ["A learned potential took the relaxation's first steps, and DFT finished it. No distortion of lower symmetry was looked for, except any that an order of spins or orbitals brings, so the crystal may be unstable against one.", "The hull is built from a list of measured and predicted phases of these elements, in the same method. Most of those were relaxed by a learned potential and then loosely by DFT, which in a few left the potential's cell as it was.", "In our tests the cohesive energies of 22 transition metals missed by 0.4 eV per atom on average, and a compound carries its elements' errors in proportion.", "The states at the Fermi level are averaged over about 0.1 eV.", "Our list of phases has no other structure of this formula, so none was compared.", "The relaxed crystal is itself among the listed phases, one from the Materials Project.", "Without a U, r²SCAN can turn an insulating sulfide or selenide with moments into a metal, as r²SCAN did GaV₄S₈ in our tests, though most such metals had no gap in HSE06 either.", "r²SCAN can give a metal moments that are too large, or that the real one lacks, and can choose the wrong order."], "caution": "Some of these results are doubtful; see the notes after them.", "structure": {"cell": {"a": 5.709}, "sites": [["Co", "4a", 0.0092, 0.0092, 0.0092], ["Se", "4a", 0.3832, 0.3832, 0.3832], ["S", "4a", 0.613, 0.613, 0.613]], "relaxed_in": "r²SCAN", "before_relaxation": {"source": "a calculated one from the Materials Project", "space_group": "P2_13", "cell": {"a": 5.668}, "sites": [["Co", "4a", 0.009, 0.009, 0.009], ["Se", "4a", 0.3766, 0.3766, 0.3766], ["S", "4a", 0.6202, 0.6202, 0.6202]]}}, "values": {"formation_energy_eV_per_atom": -0.375, "energy_above_hull_meV_per_atom": 24, "cohesive_energy_eV_per_atom": 3.78, "band_gap_eV": 0.0, "states_at_fermi_level_per_eV_per_atom": 0.29, "unenhanced_sommerfeld_coefficient_mJ_per_K2_per_mol_of_atoms": 0.69, "density_g_per_cm3": 6.07, "volume_Å3_per_atom": 15.5, "magnetic_order": "ferromagnetic", "kind_of_order_is_decided_in_this_method": true, "net_moment_μB_per_formula_unit": 1.0, "dimensions_of_bonding": 3, "is_polar": false, "nearest_neighbours_Å": {"Se–S": 2.27, "Co–S": 2.34}, "neighbours": {"Co": "3 S at 2.34 Å and 3 Se at 2.43 Å [CoS₃Se₃ octahedron, angles 85 to 97°]", "Se": "1 S at 2.27 Å and 3 Co at 2.43 Å", "S": "1 Se at 2.27 Å and 3 Co at 2.34 Å"}, "shortest_distances_of_other_pairs_Å": {"Co–Co": 3.96}, "lowest_mixture_of_other_formulas": [{"formula": "Co3S4", "space_group": "Fd-3m", "share_of_atoms": 0.583, "formation_energy_eV_per_atom": -0.541, "structure_is_from": "the Materials Project"}, {"formula": "CoSe2", "space_group": "Pnnm", "share_of_atoms": 0.25, "formation_energy_eV_per_atom": -0.335, "structure_is_from": "the Materials Project"}, {"formula": "Se", "share_of_atoms": 0.167}], "energy_above_that_mixture_meV_per_atom": 24}, "notes_on_the_results": {"notes": ["Through its 3 S, Co shares corners with 6 Co (Co–S–Co 116°). That count leaves out Se.", "The formation energy is relative to ferromagnetic fcc Co (lower in r²SCAN than its usual form), trigonal Se and orthorhombic S₈.", "The Co ions lie on a symmetry axis and, by a rough count from the net moment, may have their d level partly filled, and no run started from a Jahn–Teller distortion that alternates from ion to ion. So r²SCAN could have missed a gap that needs such a distortion, or an order of the orbitals or charges.", "It has no gap, as the valence and conduction bands overlap, by at least 0.45 eV."]}, "run_times": {"relaxation_and_ground_state": ["r²SCAN single point, 19 runs: from 6 s (12 atoms, 250 k-points, light settings) to 4.5 min (12 atoms, 490 k-points, spin-polarised) on 4 vCPUs, summing to 29 min.", "r²SCAN single point (24 atoms, 128 k-points, spin-polarised, light settings): 4 s on one H100 GPU.", "r²SCAN single point (48 atoms, 64 k-points, spin-polarised, light settings): 20 s on 16 vCPUs (AMD EPYC).", "r²SCAN relaxation, 2 runs (12 atoms, 250 k-points, spin-polarised): 42 s (6 steps) and 5.6 min (11 steps) on 4 vCPUs.", "r²SCAN relaxation (24 atoms, 100 k-points, spin-polarised, 6 steps): 6 s on one H100 GPU.", "r²SCAN relaxation (24 atoms, 216 k-points, spin-polarised, 5 steps): 1.8 min on 16 vCPUs (AMD EPYC).", "r²SCAN single point with band energies, 4 runs (12 atoms, 432 k-points, spin-polarised): from 56 s (bands at 47 k-points) to 3.6 min (bands at 251 k-points) on 4 vCPUs, summing to 8.0 min.", "r²SCAN single point with band energies (12 atoms, 432 k-points, bands at 30 k-points, spin-polarised): 9 s on 16 vCPUs (AMD EPYC 9R45).", "Together these used 3.5 vCPU-hours and 10 s of an H100."]}}